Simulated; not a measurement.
{"formula": "Fe2Rh3", "space_group": "C2/m", "property": "electric field gradients and quadrupole couplings", "method": {"name": "r²SCAN", "program": "dft", "known_error": "In our tests on 74 crystals, none a known magnet or with a U, 83 quadrupole couplings lay typically 10% from the measured ones, but small ones can be far off, and in four salts with nearly degenerate d orbitals Fe's Mössbauer splittings were mostly 1.6 to 3 times too large."}, "notes": ["The gradients are for atoms at rest. Vzz is the tensor's principal value of largest size. A site's number counts its element's sites in the structure's order.", "The gradients are those of the magnetic state, whose order, uneven filling of the orbitals or slight distortion can give a site a gradient or an asymmetry that the structure's symmetry forbids. Where it makes a site's atoms differ, the largest is given.", "The remaining notes are on the crystal's structure and ground state.", "r²SCAN puts the magnetic metals Cr, Fe and Co too low in energy beside many of their compounds, so one that has been made can seem unstable, most of all where that element is among its competing phases.", "r²SCAN can give a metal moments that are too large, or that the real one lacks, and can choose the wrong order."], "caution": "Some of these results are doubtful; see the notes after them.", "values": {"sites": {"Fe": {"Vzz_1e21_V_per_m2": -1.58, "asymmetry": 0.53, "Vzz_axis": "along c"}, "Rh1": {"Vzz_1e21_V_per_m2": 1.92, "asymmetry": 0.92}, "Rh2": {"Vzz_1e21_V_per_m2": 0.79, "asymmetry": 0.41}}}, "structure": {"cell": {"a": 8.87, "b": 2.705, "c": 6.376, "beta": 119.22}, "sites": [["Fe", "4i", 0.4052, 0, 0.6053], ["Rh", "2a", 0, 0, 0], ["Rh", "4i", 0.2015, 0, 0.7861]], "relaxed_in": "r²SCAN", "starting_structure": "a calculated one from the Alexandria database"}, "ground_state": {"method": "r²SCAN", "program": "dft", "energy_above_hull_meV_per_atom": 120, "magnetic_order": "antiferromagnetic"}, "notes_on_the_results": {"notes": ["By Löwdin's projections, Fe's d orbitals hold 6.50 electrons, and dxy + dx²−y² − (dxz + dyz)/2 − dz² is 0.00, with z along the axis of Vzz. These counts move charge from anions to cations, so they compare only between sites with like neighbours, and to about 0.03 electron. A positive imbalance makes Vzz more positive, but uneven p orbitals, which aren't counted, often outweigh it.", "At Rh1 and Rh2, a coarser mesh of k-points may change the gradient by up to a quarter, or by 0.04 × 10²¹ V/m² where it is small.", "Where the asymmetry is near 1, Vzz's sign and axis say little."]}, "run_times": {"this_property": ["r²SCAN single point with electric field gradients, 2 runs (10 atoms, spin-polarised): 93 s (1,470 k-points) and 3.4 min (3,500 k-points) on 16 vCPUs (Intel Xeon).", "r²SCAN single point (10 atoms, 756 k-points, spin-polarised): 73 s on 16 vCPUs (Intel Xeon).", "Together these used 98 vCPU-minutes."]}}